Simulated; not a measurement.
{"formula": "CeIn3", "space_group": "Pm-3m", "property": "magnetic ground state among collinear orders", "method": {"name": "r²SCAN", "program": "dft", "known_error": "On compounds of Ce, Yb and the actinides in our tests, it told rightly whether a magnet has a net moment or is an antiferromagnet in 29 of 41, and gave moments to 30 of 43 that have no magnetic order."}, "notes": ["The moments are spins alone, and a site's is that within a sphere whose radius is about 0.4 of its atom's shortest bond.", "r²SCAN leaves the 4f electron of trivalent Ce at the Fermi level, which can make an insulator a metal. A partly filled 4f shell has several states in r²SCAN, and a calculation can end in one that is up to 0.1 eV per atom above the lowest.", "r²SCAN can give a metal moments that are too large, or that the real one lacks, and can choose the wrong order.", "The moment on Ce is the spin alone, without the orbital moment, which opposes the spin and is usually larger."], "caution": "Some of these results are doubtful; see the notes after them.", "values": {"magnetic_order": "antiferromagnetic", "kind_of_order_is_decided_in_this_method": true, "net_moment_μB_per_formula_unit": 0.0, "site_moments_μB": {"Ce": [0.96, -0.96]}, "list_of_orders_from_another_structure_or_filling": [{"order": "the ground state's order (spins opposed in 2/3 of the Ce–Ce pairs at 4.69 Å)", "energy_meV_per_magnetic_atom": -46}, {"order": "spins opposed in 1/3 of the Ce–Ce pairs at 4.69 Å", "energy_meV_per_magnetic_atom": -36}, {"order": "spins opposed in all of the Ce–Ce pairs at 4.69 Å", "energy_meV_per_magnetic_atom": -1.3}, {"order": "parallel spins", "energy_meV_per_magnetic_atom": 0}]}, "structure": {"cell": {"a": 4.697}, "sites": [["Ce", "1a", 0, 0, 0], ["In", "3c", 0, 0.5, 0.5]], "relaxed_in": "r²SCAN", "starting_structure": "a measured one from the Crystallography Open Database"}, "measured": ["The measured magnetic order is antiferromagnetic, k = (1/2, 1/2, 1/2), at 1.8 K, by elastic neutron scattering, on coaligned single crystals (Simeth et al., arXiv:2208.02211, 2022).", "The measured ordered moment of its Ce atoms is 0.5 μB (quoted by Knafo et al., arXiv:cond-mat/0302487, 2003). In Ce the orbital moment opposes the spin and is often the larger, so the measured moment can't be compared with a calculated spin, and any nearness of the two is chance.", "A real order can be non-collinear, or repeat over a longer distance than any of the few arrangements that are calculated.", "An ordered moment that is measured by neutrons includes the orbital part, and in an antiferromagnet is lowered by zero-point fluctuations of the spins, while a calculated one is the spin within a sphere."], "ground_state": {"method": "r²SCAN", "program": "dft", "energy_above_hull_meV_per_atom": 0}, "notes_on_the_results": {"notes": ["By their coarse meshes of k-points, the list's energies can be several meV off.", "Learned potentials relaxed some other structures of this formula and put them higher, and DFT didn't calculate them, so one may still be lower.", "Spins are opposed in 2/3 of the Ce–Ce pairs at 4.70 Å and in 2/3 at 6.64 Å. The spins form alternating (110) layers, 3.3 Å apart.", "This is the lowest state found from five collinear starts. The list's distances and energies, per Ce, are from rougher runs with fewer k-points, on the structure to which parallel spins first relaxed. With the two compared states relaxed and with the full k-points, this state lies 9.7 meV per Ce below parallel spins. The list leaves out the state without moments, which lies at +111.", "Parallel spins gain 32 meV per Ce by a distortion that changes the crystal's symmetry, to which an opposed order led, and the comparison allows for that. Much of that gain may come from another filling of the f orbitals, and not from the atoms' moves.", "In its magnetic order, a distortion strains the crystal by up to 0.3%, which is averaged out in the structure that is given.", "The list is from before parallel spins gained 32 meV per Ce, so its differences hold much of that gain, and aren't couplings of the spins."]}}